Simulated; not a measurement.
{"formula": "ZrRhIn5", "space_group": "P4/mmm", "property": "relaxed structure and formation energy", "method": {"name": "r²SCAN", "program": "dft", "known_error": "On alloys and other crystals with few anions or none in our tests, it missed measured formation enthalpies by 0.05 eV per atom and volumes by 1.5% on average. Its competing phases and elements may have used one too. Put on one zero, their energies agreed within 0.13 meV per atom in nine of ten, but about one magnetic run in fifty ended in another state."}, "notes": ["A learned potential took the relaxation's first steps, and DFT finished it. No distortion of lower symmetry was looked for, except any that an order of spins or orbitals brings, so the crystal may be unstable against one.", "The hull is built from a list of measured and predicted phases of these elements, in the same method. Most of those were relaxed by a learned potential and then loosely by DFT, which in a few left the potential's cell as it was.", "In our tests the cohesive energies of 22 transition metals missed by 0.4 eV per atom on average, and a compound carries its elements' errors in proportion.", "The states at the Fermi level are averaged over about 0.1 eV.", "A label such as In1 counts that element's sites, in the structure's order.", "The formation energy is relative to ω-Zr (lower in r²SCAN than its usual form), fcc Rh and tetragonal In.", "Our list of phases has no other structure of this formula, so none was compared."], "structure": {"cell": {"a": 4.557, "c": 7.295}, "sites": [["Zr", "1a", 0, 0, 0], ["Rh", "1b", 0, 0, 0.5], ["In", "1c", 0.5, 0.5, 0], ["In", "4i", 0, 0.5, 0.2952]], "relaxed_in": "r²SCAN", "before_relaxation": {"source": "a calculated one from the Alexandria database", "space_group": "P4/mmm", "cell": {"a": 4.605, "c": 7.321}, "sites": [["Zr", "1a", 0, 0, 0], ["Rh", "1b", 0, 0, 0.5], ["In", "1c", 0.5, 0.5, 0], ["In", "4i", 0, 0.5, 0.2932]]}}, "values": {"formation_energy_eV_per_atom": -0.392, "energy_above_hull_meV_per_atom": 5, "cohesive_energy_eV_per_atom": 3.7, "band_gap_eV": 0.0, "states_at_fermi_level_per_eV_per_atom": 0.36, "unenhanced_sommerfeld_coefficient_mJ_per_K2_per_mol_of_atoms": 0.85, "density_g_per_cm3": 8.42, "volume_Å3_per_atom": 21.64, "magnetic_order": "none", "dimensions_of_bonding": 3, "is_polar": false, "nearest_neighbours_Å": {"Rh–In": 2.72, "In–In": 2.99, "Zr–In": 3.14}, "neighbours": {"Zr": "12 In (8 at 3.14 and 4 at 3.22 Å)", "Rh": "8 In at 2.72 Å [cube]", "In1": "8 In at 3.14 Å and 4 Zr at 3.22 Å [cuboctahedron]", "In2": "2 Rh at 2.72 Å, 7 In (1 at 2.99, 2 at 3.14 and 4 at 3.22 Å) and 2 Zr at 3.14 Å"}, "shortest_distances_of_other_pairs_Å": {"Zr–Rh": 3.65}, "lowest_mixture_of_other_formulas": [{"formula": "RhIn3", "space_group": "P4_2/mnm", "share_of_atoms": 0.476, "formation_energy_eV_per_atom": -0.392, "structure_is_from": "the Materials Project"}, {"formula": "ZrIn3", "space_group": "I4/mmm", "share_of_atoms": 0.429, "formation_energy_eV_per_atom": -0.335, "structure_is_from": "the Materials Project"}, {"formula": "Zr3Rh2In3", "space_group": "P-62m", "share_of_atoms": 0.095, "formation_energy_eV_per_atom": -0.697, "structure_is_by_analogy": true}], "energy_above_that_mixture_meV_per_atom": 5}, "notes_on_the_results": {"notes": ["The relaxed crystal is itself among the listed phases, one from Alexandria.", "No lower state came from starting with parallel or opposed spins."]}, "run_times": {"relaxation_and_ground_state": ["The learned potential PET-MAD, first guess at the structure, which DFT may not use (7 atoms): 12 s on 4 vCPUs (AMD EPYC).", "r²SCAN single point, 10 runs: from 8 s (7 atoms, 216 k-points, light settings) to 26 s (14 atoms, 108 k-points, spin-polarised, light settings) on 4 vCPUs (AMD EPYC), summing to 2.6 min.", "r²SCAN relaxation (7 atoms, 256 k-points, 4 steps): 16 s on 4 vCPUs (AMD EPYC).", "r²SCAN single point with band energies (7 atoms, 294 k-points, bands at 157 k-points): 18 s on 4 vCPUs (AMD EPYC).", "Together these used 13 vCPU-minutes."]}}